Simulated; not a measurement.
{"formula": "AgGaSiSe4", "space_group": "I-4", "property": "point defect", "of": {"defect": "Eu on Ag's site"}, "method": {"name": "HSE06 supercell at one k-point, with the atoms held where r²SCAN+rVV10 left them after a search in PBEsol, and corrected for its size", "program": "VASP 6.6.1, with our DFT code for the band gap and the permittivities, and pydefect 0.10.1 for the correction", "known_error": "Levels of a 4f shell weren't checked against measurement, but in r²SCAN Eu's lay 1.1 and 2.9 eV nearer the valence band, in two crystals, than an empirical model of spectra puts them."}, "notes": ["Charges from +2 to −4 were calculated, in a supercell of 56 atoms whose images lie 11.5 Å apart. There, at one mean-value k-point, away from Γ, VASP relaxed 28 defect structures with PBEsol, and then, with r²SCAN+rVV10, the best at each charge that the defect held. A relaxation stops, often at its first step in the second functional, once it is predicted to gain under 4 meV more in the first or 8 meV in the second, and that gain is counted. One that runs out of steps may have up to 50 meV left. The size correction (after Kumagai and Oba) uses a static permittivity of 9.3 to 10.0 by axis.", "Each charge's spin was set by Hund's rule.", "The remaining notes are on the crystal's structure and ground state.", "r²SCAN+rVV10 puts Cu's and Ag's filled d levels too high, so such a compound's gap is typically 0.6 to 1.1 eV too narrow, and can close."], "caution": "Some of these results are doubtful; see the notes after them.", "values": {"stable_charges": null, "transition_levels": null}, "structure": {"cell": {"a": 5.749, "c": 10.253}, "sites": [["Ag", "2a", 0, 0, 0], ["Ga", "2c", 0, 0.5, 0.25], ["Si", "2b", 0, 0, 0.5], ["Se", "8g", 0.2146, 0.2336, 0.6346]], "relaxed_in": "r²SCAN+rVV10", "starting_structure": "a guess, made by putting other elements into a structure that a learned potential had relaxed, and scaling its cell"}, "ground_state": {"method": "r²SCAN+rVV10", "program": "our DFT code", "energy_above_hull_meV_per_atom": 0, "magnetic_order": "none"}, "notes_on_the_results": {"notes": ["VASP then ran HSE06 on six of the defect's structures and on the perfect cell, with the atoms held. Those are the states that were stable in r²SCAN or might become so, with any other spin that lay lowest in PBEsol but that neither of the two could hold, and the hybrid hasn't tested any other charge. The valence-band top is the perfect cell's highest level, moved by r²SCAN's step from its k-point to the true top, and the gap of 2.6 eV is HSE06's by our DFT code.", "Its levels in HSE06 aren't settled, since not every run finished soundly.", "Counting from the valence-band top, the study from r²SCAN+rVV10's energies, in the same gap, has (+1/−1) at 1.97 eV.", "These further numbers aren't settled. By HSE06's own states, at +1, 0, −1, −2 and −3, (+1/−1) lies 0.53 eV below the conduction-band bottom."]}, "run_times": {"this_property": ["Our DFT code, r²SCAN single point, 2 runs (7 atoms): 9 s (4×4×4 k-mesh) and 13 s (245 k-points) on 4 vCPUs (AMD EPYC).", "Our DFT code, r²SCAN single point with band energies, 2 runs (7 atoms, 4×4×4 k-mesh): 8 s (bands at 13 k-points) and 14 s (bands at 63 k-points) on 4 vCPUs (AMD EPYC).", "Our DFT code, HSE06 single point with band energies (7 atoms, 4×4×4 k-mesh, bands at 3 k-points): 2.2 min on 16 vCPUs (Intel Xeon).", "Our DFT code, r²SCAN single point with band energies (7 atoms, 5×5×5 k-mesh, bands at 4 k-points): 14 s on 4 vCPUs (Intel Xeon).", "Our DFT code, r²SCAN DFPT Γ-point phonons, permittivity and Born charges with their ground state (7 atoms, 5×5×5 k-mesh, further k-points of its own for the field's response): 51 s on 16 vCPUs (Intel Xeon).", "pydefect, finite-size charge corrections, 33 runs: 1 to 3 s each on 4 vCPUs, summing to 69 s.", "Its runs, timed or not, include those on the perfect crystal, and the semilocal search for the defect's structures."]}}